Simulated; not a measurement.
{"formula": "TiTaN", "space_group": "P4/mmm", "property": "plasma frequency and Fermi velocity", "method": {"name": "r²SCAN", "program": "The DFT code and BoltzTraP2 26.3.1", "known_error": "In our tests on 28 metals, its plasma frequencies missed the measured ones by 13% in the median and were mostly too high, most of all in the magnets Fe and FeSn, at 1.7 and 2.6 times the measured."}, "notes": ["BoltzTraP2 interpolated the bands from 2992 irreducible k-points. The sums over the Fermi surface are at 300 K, without spin–orbit coupling. The plasma frequency is Drude's, unscreened. All electrons are taken to have one mean free path λ, which isn't calculated. Correlations that make electrons heavier are left out."], "values": {"plasma_frequency_eV": 4.14, "rms_fermi_velocity_1e5_m_per_s": 5.08, "resistivity_times_mean_free_path_1e-16_ohm_m2": 15.4, "lowest_plasma_frequency_eV": 3.75, "highest_plasma_frequency_eV": 4.33, "resistivity_times_mean_free_path_along_best_axis_1e-16_ohm_m2": 14.9, "resistivity_times_mean_free_path_along_worst_axis_1e-16_ohm_m2": 16.4}, "structure": {"cell": {"a": 2.932, "c": 4.411}, "sites": [["Ti", "1a", 0, 0, 0], ["Ta", "1d", 0.5, 0.5, 0.5], ["N", "1c", 0.5, 0.5, 0]], "relaxed_in": "r²SCAN", "starting_structure": "a calculated one from the Alexandria database"}, "ground_state": {"method": "r²SCAN", "program": "dft", "energy_above_hull_meV_per_atom": 91, "magnetic_order": "none"}, "notes_on_the_results": {"notes": ["The plasma frequency is 4.33 eV in the ab plane and 3.75 along c, with a root mean square of 4.14. On their own k-mesh, these sums have 0.32 states per eV and atom at the Fermi level.", "The resistivity times λ is 14.9 × 10⁻¹⁶ Ω m² in the ab plane and 16.4 along c, with a harmonic mean of 15.4."]}, "run_times": {"this_property": ["r²SCAN single point with band energies, 6 runs (3 atoms, 1,210 k-points): from 8 s (bands at 180 k-points) to 13 s (bands at 1,152 k-points) on 4 vCPUs (AMD EPYC), summing to 56 s.", "r²SCAN single point with band energies (3 atoms, 1,210 k-points, bands at 2,992 k-points): 7 s on 16 vCPUs (AMD EPYC).", "BoltzTraP2, band interpolation and Boltzmann transport, 4 runs (3 atoms, 3 bands): from 9 s (450 irreducible k-points) to 1.9 min (2,992 irreducible k-points) on 4 vCPUs (Intel Xeon), summing to 2.5 min.", "Together these used 16 vCPU-minutes."]}}